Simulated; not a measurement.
{"material": "amorphous SiO₂/largely crystalline HfO₂ with an oxide layer of 50% B and 50% Zr", "family": "dipole layers between amorphous silica and largely crystalline hafnia", "design": {"dopant": "B", "codopant": "Zr", "share": 50}, "added_cations_1e14_per_cm2": {"B": 3.63, "Zr": 3.63}, "method": "Learned potentials made this structure. NEP89 quenched the two films, and PET-MAD relaxed them, and then, with every mass set to 25 u, melted the middle of the stack at 5000 K, held it at 3200 K for 4.5 ps, cooled it to 1400 K in 9 ps and then to 100 K, and relaxed it. r²SCAN at 500 eV (PAW, Γ point, dipole correction) then relaxed it for up to 12 steps, towards 0.12 eV/Å. Atoms tagged 0 stayed where the potentials put them, and those tagged 2 moved as one body. The undoped stacks' and crystalline oxides' values were calculated beforehand in the DFT code, with the same PAW files. A threshold shift is the vacuum step of a blank, which is the same stack with a layer of HfO₂, less this stack's.", "check_against_measurements": "This method missed its check: for six elements, differences between mean shifts were 0.32 V off, where 0.25 was allowed and predicting no change gives 0.44. That supports a large change's direction, and not its size. The other quantities are unchecked. No measured shift was compared for B. No measured shift was compared for Zr.", "limits": "There is no silicon channel, gate metal or fixed charge, and the layer was put at the interface by hand. The potentials have no explicit long-range electrostatics. PET-MAD's energies favour large dipoles more than r²SCAN's do, so it probably exaggerates differences between layers. The slab's free faces can set its gap. The melt's height is fixed by an assumed volume for each oxide, which the added thickness mostly repeats.", "note": "This is one small glass. Its step scatters from glass to glass by 0.6 to 1.2 V, depending on the layer, so only the mean of many is a prediction. A state's shares are as the DFT code divides it among the atoms, and another division would give other shares.", "zero_of_the_shifts": "The blank only adds HfO₂ to HfO₂, which should shift nothing, yet its vacuum step lies 0.26 ± 0.05 V from that of the stack with no layer, for an unknown cause. So the zero of these shifts is unsure by about that much, and those from the blank were mostly more negative than the measured ones. This layer's mean shift is negative from the blank and positive from the stack with no layer, so the calculation doesn't show which way it moves a threshold.", "threshold_shift_of_all_cells_V": {"mean": -0.126, "standard_error": 0.064, "cells": 127, "mean_from_the_stack_with_no_layer": 0.138}, "r2SCAN": {"vacuum_step_hafnia_less_silica_eV": -0.794, "slab_gap_eV": 4.317, "highest_filled_state_shares": {"O": 0.96, "Si": 0.0, "Hf": 0.03, "B": 0.01, "Zr": 0.0}, "lowest_empty_state_shares": {"O": 0.35, "Si": 0.0, "Hf": 0.27, "B": 0.01, "Zr": 0.37}, "threshold_shift_V": -0.351, "largest_force_left_eV_per_angstrom": 0.093, "dopants": {"B": {"effective_coordination_number": 2.97, "oxygen_bond_angstrom": 1.372, "share_of_its_oxygens_on_Si": 0.42, "share_of_its_oxygens_on_Hf": 0.33}, "Zr": {"effective_coordination_number": 4.59, "oxygen_bond_angstrom": 2.045, "share_of_its_oxygens_on_Si": 0.28, "share_of_its_oxygens_on_Hf": 0.61}}, "Si_O_Si_bridges": 42, "oxygens_on_one_Si": 12, "O_O_bonds": 0}, "structure_from_the_learned_potentials": {"cell_angstrom": [10.5, 10.5, 29.0], "elements": "O O O O O O O O O Si O O Si Si O Si Si Si O O O O O O O Si O O O O O Si O O O O O O O O O O Si Si Si O Si O O O Si O O O Si Si O O Si Si Si O Si O Si Si O O Si O Si Si O Hf O O Hf Hf Hf O O Hf Hf O O O O Hf O O O O Hf Hf Hf Hf Hf O O O O Hf Hf O O O Hf O Hf O O O Hf Hf O O Hf O O Hf O Hf O O O Hf Hf O O O O O O Hf O O O O O O O O O O O B O O Zr B O O O B O O O O Zr O Zr O Zr O O B", "tags": "0110111011010100010100100010011100100001110011011111110100010000010011112111221212211112112211111122211222221222112122222212122111112212221211111111111111111111111111", "positions_angstrom": [[2.528, 2.356, 7.85], [2.661, 8.104, 10.864], [9.293, 10.043, 11.015], [9.384, 2.866, 5.577], [9.447, 0.115, 13.675], [3.39, 5.375, 12.133], [0.311, 8.636, 12.66], [5.701, 1.542, 8.235], [5.424, 1.852, 10.898], [1.501, 7.43, 9.983], [9.777, 0.232, 5.847], [1.36, 5.919, 10.573], [1.121, 2.605, 8.624], [10.226, 10.108, 12.36], [4.651, 5.591, 5.307], [5.046, 5.304, 8.462], [5.757, 1.38, 6.622], [9.202, 8.986, 9.766], [10.267, 6.33, 7.663], [7.045, 5.07, 11.461], [6.161, 8.542, 7.965], [0.676, 4.146, 8.467], [3.989, 9.223, 12.791], [8.3, 8.687, 6.295], [2.06, 7.514, 8.448], [2.782, 2.344, 6.231], [3.118, 0.1, 10.618], [6.246, 7.569, 5.522], [6.214, 5.723, 7.43], [7.748, 8.184, 9.888], [10.497, 8.027, 9.989], [1.798, 5.5, 12.081], [2.756, 3.814, 5.543], [6.211, 10.37, 6.148], [7.557, 2.93, 9.894], [10.495, 1.789, 7.782], [9.468, 9.701, 8.301], [2.093, 6.323, 6.138], [4.251, 1.66, 6.009], [5.212, 8.929, 10.464], [1.337, 2.106, 10.124], [5.831, 6.676, 13.844], [6.706, 8.83, 6.468], [8.045, 3.649, 6.164], [3.775, 9.224, 11.182], [3.134, 2.213, 12.078], [3.29, 5.213, 6.126], [9.857, 3.524, 14.144], [1.0, 0.588, 12.15], [5.307, 6.563, 9.55], [4.738, 2.134, 12.364], [5.28, 3.966, 9.336], [5.299, 3.493, 13.015], [0.98, 4.143, 12.608], [1.117, 7.121, 7.177], [8.184, 4.172, 10.773], [1.428, 1.684, 5.582], [7.371, 4.934, 5.335], [9.78, 4.975, 8.429], [2.148, 1.254, 11.238], [6.162, 5.963, 5.824], [6.855, 2.518, 6.187], [9.676, 9.382, 6.731], [8.59, 4.231, 7.604], [10.389, 1.69, 6.151], [6.143, 8.022, 9.482], [3.717, 4.89, 7.656], [0.492, 8.458, 6.485], [4.532, 10.108, 14.059], [9.104, 5.172, 9.868], [6.003, 2.52, 9.545], [5.852, 7.664, 15.121], [3.5, 9.111, 23.693], [2.721, 6.965, 16.68], [10.285, 5.085, 16.223], [4.297, 1.543, 17.494], [1.751, 2.71, 23.262], [1.751, 7.959, 23.26], [0.144, 4.336, 18.186], [7.003, 6.67, 23.629], [3.487, 0.282, 20.05], [3.5, 5.295, 22.162], [5.251, 7.958, 23.261], [1.4, 3.104, 17.085], [8.946, 3.049, 17.789], [6.802, 2.675, 19.2], [6.804, 8.18, 19.654], [0.004, 0.046, 22.162], [8.766, 5.723, 18.022], [1.737, 5.674, 18.033], [10.499, 3.861, 23.686], [5.25, 9.426, 21.873], [1.785, 1.535, 19.597], [4.854, 1.691, 19.4], [5.121, 6.676, 19.477], [10.484, 9.578, 18.082], [7.096, 4.394, 18.087], [7.088, 5.627, 19.991], [0.002, 6.671, 23.629], [3.502, 1.421, 23.635], [1.752, 4.175, 21.871], [7.577, 9.801, 16.494], [2.732, 1.329, 16.358], [8.753, 9.43, 21.869], [1.753, 1.448, 21.681], [8.754, 6.7, 21.675], [8.751, 2.708, 23.255], [0.002, 9.113, 23.686], [8.791, 1.661, 19.439], [6.998, 3.859, 23.682], [5.248, 1.446, 21.675], [7.002, 1.42, 23.626], [8.737, 7.026, 19.564], [1.809, 6.82, 19.641], [5.251, 6.698, 21.677], [3.408, 7.657, 18.609], [5.249, 2.709, 23.256], [8.75, 4.178, 21.868], [8.756, 1.45, 21.673], [0.0, 5.294, 22.16], [1.754, 6.697, 21.677], [7.001, 0.043, 22.16], [10.456, 0.25, 19.959], [3.501, 3.862, 23.688], [0.884, 7.932, 16.772], [7.0, 5.295, 22.16], [3.501, 0.044, 22.166], [10.486, 5.567, 19.984], [5.117, 0.959, 13.396], [4.536, 7.47, 16.015], [3.514, 5.68, 20.16], [5.421, 5.451, 18.011], [1.754, 9.423, 21.869], [8.752, 7.961, 23.257], [7.036, 0.09, 20.024], [3.501, 6.67, 23.632], [0.001, 1.42, 23.632], [5.248, 4.176, 21.866], [1.581, 0.367, 17.848], [7.002, 9.111, 23.686], [8.827, 0.331, 17.972], [3.307, 2.828, 19.642], [2.511, 5.539, 15.38], [0.109, 2.778, 19.596], [7.236, 4.049, 16.131], [10.137, 3.745, 12.836], [9.224, 3.544, 11.859], [1.26, 6.586, 13.145], [9.501, 7.01, 16.202], [0.249, 7.478, 13.365], [3.395, 10.34, 15.171], [9.782, 7.179, 14.263], [7.331, 7.709, 15.852], [6.701, 9.504, 19.227], [2.696, 2.596, 14.865], [8.817, 8.274, 17.839], [5.828, 9.312, 14.744], [9.598, 9.594, 15.843], [5.356, 5.348, 12.482], [0.188, 8.111, 19.519], [8.627, 2.706, 15.74], [10.398, 1.311, 15.539], [1.369, 3.976, 15.163], [7.545, 1.088, 15.651], [6.248, 9.774, 17.972], [9.867, 0.196, 15.008]]}, "structure_after_r2SCAN": {"cell_angstrom": [10.5, 10.5, 29.0], "elements": "O O O O O O O O O Si O O Si Si O Si Si Si O O O O O O O Si O O O O O Si O O O O O O O O O O Si Si Si O Si O O O Si O O O Si Si O O Si Si Si O Si O Si Si O O Si O Si Si O Hf O O Hf Hf Hf O O Hf Hf O O O O Hf O O O O Hf Hf Hf Hf Hf O O O O Hf Hf O O O Hf O Hf O O O Hf Hf O O Hf O O Hf O Hf O O O Hf Hf O O O O O O Hf O O O O O O O O O O O B O O Zr B O O O B O O O O Zr O Zr O Zr O O B", "tags": "0110111011010100010100100010011100100001110011011111110100010000010011112111221212211112112211111122211222221222112122222212122111112212221211111111111111111111111111", "positions_angstrom": [[2.528, 2.356, 7.85], [2.649, 8.072, 10.842], [9.281, 10.058, 10.985], [9.384, 2.866, 5.577], [9.395, 0.161, 13.616], [3.363, 5.283, 12.016], [0.26, 8.658, 12.669], [5.701, 1.542, 8.235], [5.432, 1.846, 10.896], [1.48, 7.416, 9.969], [9.777, 0.232, 5.847], [1.321, 5.898, 10.521], [1.121, 2.605, 8.624], [10.198, 10.122, 12.334], [4.651, 5.591, 5.307], [5.046, 5.304, 8.462], [5.757, 1.38, 6.622], [9.194, 8.984, 9.759], [10.267, 6.33, 7.663], [7.044, 4.983, 11.429], [6.161, 8.542, 7.965], [0.676, 4.146, 8.467], [3.957, 9.168, 12.743], [8.3, 8.687, 6.295], [2.06, 7.514, 8.448], [2.782, 2.344, 6.231], [3.083, 0.074, 10.584], [6.246, 7.569, 5.522], [6.214, 5.723, 7.43], [7.742, 8.183, 9.887], [10.482, 8.022, 9.981], [1.781, 5.484, 12.026], [2.756, 3.814, 5.543], [6.211, 10.37, 6.148], [7.563, 2.895, 9.825], [10.495, 1.789, 7.782], [9.468, 9.701, 8.301], [2.093, 6.323, 6.138], [4.251, 1.66, 6.009], [5.192, 8.935, 10.429], [1.328, 2.103, 10.119], [5.784, 6.646, 13.682], [6.706, 8.83, 6.468], [8.045, 3.649, 6.164], [3.749, 9.2, 11.142], [3.13, 2.191, 12.041], [3.29, 5.213, 6.126], [9.812, 3.406, 14.042], [0.985, 0.584, 12.136], [5.315, 6.555, 9.556], [4.724, 2.103, 12.355], [5.278, 3.964, 9.336], [5.275, 3.454, 13.027], [0.943, 4.159, 12.585], [1.117, 7.121, 7.177], [8.189, 4.125, 10.716], [1.428, 1.684, 5.582], [7.371, 4.934, 5.335], [9.78, 4.975, 8.429], [2.134, 1.235, 11.22], [6.162, 5.963, 5.824], [6.855, 2.518, 6.187], [9.676, 9.382, 6.731], [8.59, 4.231, 7.604], [10.389, 1.69, 6.151], [6.142, 8.024, 9.48], [3.717, 4.89, 7.656], [0.492, 8.458, 6.485], [4.497, 10.04, 14.01], [9.08, 5.181, 9.85], [5.997, 2.51, 9.539], [5.802, 7.569, 15.005], [3.395, 9.002, 23.545], [2.647, 6.836, 16.537], [10.205, 4.944, 16.12], [4.264, 1.476, 17.371], [1.646, 2.601, 23.115], [1.647, 7.85, 23.112], [0.063, 4.219, 18.083], [6.898, 6.561, 23.481], [3.39, 0.179, 19.899], [3.395, 5.186, 22.014], [5.146, 7.849, 23.113], [1.367, 2.99, 17.03], [8.85, 2.953, 17.677], [6.709, 2.584, 19.08], [6.733, 8.075, 19.532], [-0.1, -0.063, 22.014], [8.663, 5.628, 17.883], [1.661, 5.56, 17.891], [10.394, 3.752, 23.538], [5.145, 9.317, 21.725], [1.698, 1.444, 19.459], [4.774, 1.59, 19.291], [5.015, 6.572, 19.334], [10.4, 9.486, 17.96], [6.998, 4.304, 17.961], [6.99, 5.517, 19.841], [-0.103, 6.562, 23.481], [3.397, 1.312, 23.487], [1.647, 4.066, 21.723], [7.513, 9.689, 16.362], [2.683, 1.221, 16.284], [8.648, 9.32, 21.721], [1.648, 1.339, 21.533], [8.649, 6.591, 21.527], [8.646, 2.599, 23.108], [-0.103, 9.004, 23.539], [8.686, 1.559, 19.306], [6.893, 3.75, 23.534], [5.143, 1.338, 21.527], [6.897, 1.31, 23.478], [8.636, 6.928, 19.419], [1.718, 6.716, 19.495], [5.146, 6.588, 21.53], [3.317, 7.556, 18.467], [5.144, 2.6, 23.108], [8.646, 4.069, 21.72], [8.652, 1.341, 21.525], [-0.104, 5.185, 22.013], [1.649, 6.588, 21.53], [6.896, -0.066, 22.012], [10.366, 0.14, 19.816], [3.396, 3.753, 23.541], [0.809, 7.796, 16.632], [6.895, 5.186, 22.013], [3.396, -0.065, 22.018], [10.396, 5.459, 19.836], [5.078, 0.898, 13.362], [4.48, 7.337, 15.875], [3.416, 5.577, 20.009], [5.314, 5.348, 17.868], [1.649, 9.314, 21.721], [8.648, 7.852, 23.109], [6.894, -0.007, 19.872], [3.396, 6.561, 23.485], [-0.104, 1.311, 23.485], [5.144, 4.067, 21.718], [1.514, 0.246, 17.722], [6.897, 9.002, 23.538], [8.718, 0.21, 17.868], [3.222, 2.723, 19.531], [2.431, 5.406, 15.243], [0.004, 2.668, 19.483], [7.157, 3.967, 16.005], [10.116, 3.692, 12.758], [9.25, 3.465, 11.748], [1.326, 6.652, 13.033], [9.44, 6.874, 16.078], [0.244, 7.453, 13.293], [3.352, 10.222, 15.114], [9.77, 7.038, 14.136], [7.288, 7.584, 15.708], [6.6, 9.389, 19.085], [2.604, 2.445, 14.758], [8.748, 8.168, 17.686], [5.793, 9.23, 14.675], [9.547, 9.532, 15.727], [5.323, 5.277, 12.374], [0.097, 7.999, 19.374], [8.531, 2.62, 15.621], [10.318, 1.273, 15.531], [1.3, 3.828, 15.091], [7.474, 0.992, 15.544], [6.168, 9.614, 17.816], [9.803, 0.172, 14.954]]}, "run_times": ["melt and quench of 2 cells with the learned potential PET-MAD, 64 runs (166 atoms): 2,030 to 6,661 s each on 4 vCPUs (AMD EPYC, Intel Xeon).", "r²SCAN relaxation, 127 runs (166 atoms): 93 to 760 s each on 16 vCPUs (AMD EPYC, Intel Xeon).", "HSE06 single point, 4 runs (166 atoms): 392 to 608 s each on 16 vCPUs (AMD EPYC)."]}